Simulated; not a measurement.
{"formula": "WFe3Pd12", "space_group": "P4/mmm", "property": "orbital make-up of the electronic states", "method": {"name": "r²SCAN, with Löwdin's projections of the states", "program": "our DFT code", "known_error": "In our tests on 61 crystals, our DFT code and VASP agreed within 0.05 eV on a centre and 1 point on a share nine times in ten, but another choice of orbitals often changes a share by 10 to 60% of itself, and typically moves a centre by 0.1 eV, or by 0.3 for an early metal's d and 0.7 for a metal's p."}, "notes": ["Our DFT code projects the states on free atoms' orbitals, made orthogonal by Löwdin's method, and our own script averages over energy, so counts and shares are approximate.", "A shell's centre is the mean energy of the middle 80% of its filled states, over all its element's atoms, and its marks are the means around their 10% and 90% points. Its count includes its share of the bonds, so a formally empty shell has one too.", "Energies are from the Fermi level, and states are counted down to −12 eV, or −17 for W 5d. A shell may have gaps between its marks, so its centre is a mean and needn't be a level. Weight in a distant band can pull a mark far out, and the centre too.", "Densities of states are of both spins, and are converged to about 5%, except beside narrow peaks and in dips. Those at the Fermi level are averaged over about 0.1 eV, so beside a steep edge they take in its tail.", "The rest of the states lies in shells that aren't named, such as most elements' outer s, or in no orbital, as between the atoms. Most metals' empty p shells aren't projected on, so their neighbours' counts and shares take in part of that weight.", "These states are calculated without spin–orbit coupling, which would split W 5d.", "The remaining notes are on the crystal's structure and ground state.", "r²SCAN puts the magnetic metals Cr, Fe and Co too low in energy beside many of their compounds, so one that has been made can seem unstable, most of all where that element is among its competing phases.", "r²SCAN can give a metal moments that are too large, or that the real one lacks, and can choose the wrong order."], "caution": "The crystal's structure or ground state is in some doubt; see the notes after the results.", "values": {"filled_shells": {"W 5d": {"electrons_per_atom": 4.7, "centre_eV": -3.68, "lower_mark_eV": -6.0, "upper_mark_eV": -0.7}, "Fe 3d": {"electrons_per_atom": 6.3, "centre_eV": -4.21, "lower_mark_eV": -5.6, "upper_mark_eV": -1.3}, "Pd 4d": {"electrons_per_atom": 9.3, "centre_eV": -3.15, "lower_mark_eV": -5.4, "upper_mark_eV": -1.1}}, "states_at_the_fermi_level_per_eV_per_atom": 0.38, "mean_states_per_eV_per_atom_in_ranges_from_the_fermi_level": {"−1.5 to 0 eV": 0.96, "−0.3 to 0 eV": 0.54, "0 to 0.3 eV": 0.53, "0 to 1.5 eV": 0.91}, "shares_at_the_fermi_level_percent": {"Pd 4d": 49, "Fe 3d": 21, "W 5d": 17, "the rest": 13}, "states_at_the_fermi_level_per_eV_per_atom_of_its_element": {"W 5d": 1.05, "Fe 3d": 0.42, "Pd 4d": 0.25}}, "structure": {"cell": {"a": 3.865, "c": 15.591}, "sites": [["W", "1a", 0, 0, 0], ["Fe", "1b", 0, 0, 0.5], ["Fe", "2g", 0, 0, 0.2581], ["Pd", "1c", 0.5, 0.5, 0], ["Pd", "1d", 0.5, 0.5, 0.5], ["Pd", "2h", 0.5, 0.5, 0.2486], ["Pd", "4i", 0, 0.5, 0.1224], ["Pd", "4i", 0, 0.5, 0.3747]], "relaxed_in": "r²SCAN", "starting_structure": "a calculated one from the Alexandria database"}, "ground_state": {"method": "r²SCAN", "program": "our DFT code", "energy_above_hull_meV_per_atom": 31, "magnetic_order": "antiferromagnetic"}, "notes_on_the_results": {"notes": ["Within 1.5 eV of the Fermi level the density of states, per eV and atom and averaged over about 0.1 eV, is highest (1.66) at +0.65 eV. It stays above half of that from +0.33 to +1.08 eV. Within 1.5 eV of the Fermi level it is lowest (0.38) at the Fermi level.", "The remaining notes are on the crystal's structure and ground state.", "In its magnetic order, a distortion strains the crystal by up to 0.4%, which is averaged out in the structure that is given."]}, "run_times": {"this_property": ["Our DFT code, r²SCAN single point with density of states (32 atoms, 135 k-points, 765-point k-mesh for the density of states, spin-polarised): 6.3 min on 16 vCPUs (Intel Xeon)."]}}